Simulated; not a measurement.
{"formula": "SrCu9Ge4", "space_group": "I4/mcm", "property": "relaxed structure and formation energy", "method": {"name": "r²SCAN", "program": "dft", "known_error": "On alloys and other crystals with few anions or none in our tests, it missed measured formation enthalpies by 0.05 eV per atom and volumes by 1.5% on average. Its competing phases and elements may have used any of our builds. Put on one zero, their energies agreed within 0.13 meV per atom in nine of ten, but about one magnetic run in fifty ended in another state."}, "notes": ["A learned potential took the relaxation's first steps, and DFT finished it. No distortion of lower symmetry was looked for, except any that an order of spins or orbitals brings, so the crystal may be unstable against one.", "The hull is built from a list of measured and predicted phases of these elements, in the same method. Most of those were relaxed by a learned potential and then loosely by DFT, which in a few left the potential's cell as it was.", "In our tests the cohesive energies of 22 transition metals missed by 0.4 eV per atom on average, and a compound carries its elements' errors in proportion.", "The states at the Fermi level are averaged over about 0.1 eV.", "A label such as Cu1 counts that element's sites, in the structure's order.", "The formation energy is relative to fcc Sr (ferromagnetic in r²SCAN, unlike the real metal; the moments lower that metal by about 8 meV per Sr atom), fcc Cu and diamond Ge.", "Our list of phases has no other structure of this formula, so none was compared."], "structure": {"cell": {"a": 8.225, "c": 11.858}, "sites": [["Sr", "4a", 0, 0, 0.25], ["Cu", "4d", 0, 0.5, 0], ["Cu", "16k", 0.0622, 0.2033, 0], ["Cu", "16l", 0.1174, 0.6174, 0.3216], ["Ge", "16l", 0.1788, 0.6788, 0.1211]], "relaxed_in": "r²SCAN", "before_relaxation": {"source": "a measured one from the Crystallography Open Database", "space_group": "I4/mcm", "cell": {"a": 8.273, "c": 11.909}, "sites": [["Sr", "4a", 0, 0, 0.25], ["Cu", "4d", 0, 0.5, 0], ["Cu", "16k", 0.0619, 0.2034, 0], ["Cu", "16l", 0.1181, 0.6181, 0.3216], ["Ge", "16l", 0.1785, 0.6785, 0.1201]]}}, "values": {"formation_energy_eV_per_atom": -0.168, "energy_above_hull_meV_per_atom": 0, "cohesive_energy_eV_per_atom": 3.91, "band_gap_eV": 0.0, "states_at_fermi_level_per_eV_per_atom": 0.18, "unenhanced_sommerfeld_coefficient_mJ_per_K2_per_mol_of_atoms": 0.42, "density_g_per_cm3": 7.87, "volume_Å3_per_atom": 14.32, "magnetic_order": "none", "dimensions_of_bonding": 3, "is_polar": false, "nearest_neighbours_Å": {"Cu–Cu": 2.47, "Cu–Ge": 2.47, "Sr–Ge": 3.39}, "neighbours": {"Sr": "8 Ge at 3.39 Å and 16 Cu (8 at 3.40 and 8 at 3.44 Å)", "Cu1": "8 Cu (4 at 2.49 and 4 at 2.52 Å) and 4 Ge at 2.53 Å [icosahedron]", "Cu2": "6 Cu at 2.47 to 2.73 Å, 4 Ge (2 at 2.58 and 2 at 2.63 Å) and 2 Sr at 3.44 Å", "Cu3": "4 Ge (1 at 2.47, 1 at 2.48 and 2 at 2.58 Å), 6 Cu at 2.52 to 2.73 Å and 2 Sr at 3.40 Å", "Ge": "9 Cu at 2.47 to 2.63 Å, 1 Ge at 2.87 Å and 2 Sr at 3.39 Å"}, "lowest_mixture_of_other_formulas": [{"formula": "Cu", "share_of_atoms": 0.5}, {"formula": "SrCu2Ge2", "space_group": "I4/mmm", "share_of_atoms": 0.357, "formation_energy_eV_per_atom": -0.403, "structure_is_from": "the Materials Project"}, {"formula": "Ge", "share_of_atoms": 0.143}], "energy_above_that_mixture_meV_per_atom": -24}, "measured": ["Measured at an unlisted temperature: a = 8.273 Å and c = 11.909 Å (Kranenberg and Mewis, Zeitschrift für anorganische und allgemeine Chemie 629, 1023, 2003; COD 1537046). The relaxed volume is 1.6% smaller. In the measured cell, the relaxed fractional coordinates put every atom within 0.02 Å of its measured place.", "Measured: volume 14.55 Å³/atom (diffraction)."], "notes_on_the_results": {"notes": ["The relaxed crystal is itself among the listed phases, one from the Materials Project, and the Materials Project or the COD lists a sample in its space group.", "No lower state came from starting with parallel spins."]}, "run_times": {"relaxation_and_ground_state": ["The learned potential PET-MAD, first guess at the structure, which DFT may not use (28 atoms): 16 s on 4 vCPUs (AMD EPYC).", "r²SCAN single point, 3 runs (28 atoms): from 26 s (3×3×3 k-mesh, spin-polarised) to 44 s (75 k-points, light settings) on 4 vCPUs (Intel Xeon), summing to 1.9 min.", "r²SCAN single point, 2 runs (28 atoms): 10 s (75 k-points, spin-polarised, light settings) and 19 s (6×6×6 k-mesh) on 16 vCPUs (AMD EPYC).", "r²SCAN relaxation (28 atoms, 5×5×5 k-mesh, 4 steps): 13 s on 16 vCPUs (AMD EPYC).", "r²SCAN single point with band energies (28 atoms, 5×5×5 k-mesh, bands at 59 k-points): 3 s on one H100 GPU.", "Together these used 20 vCPU-minutes and 3 s of an H100."]}}